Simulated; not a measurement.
{"fragment": "Ti(N(CH3)2)2(HCl)(NH2)", "formula": "TiC4H15N3Cl", "face": "TiN(100)", "about": "Part of a network of reactions for the thermal atomic layer deposition of TiN on itself. The slab was cut from the crystal at rev-vdW-DF2's lattice (a = 4.230 Å), and is 6.4 Å thick, with its lowest 50% of atoms held and N and Ti outermost. In rev-vdW-DF2 it had the lowest surface energy of 6 endings with the film's own formula, of 6 low-index faces that aren't polar, each in its smallest cell. In rev-vdW-DF2's tests of this slab with Cl, CO and an adatom, a finer k-mesh than the energies' moved an energy of adsorption by up to 0.03 eV (1.4%), a wider cell (where the site was the same) by 0.010 eV (0.5%), and more held layers by 0.12 eV (6.2%), where the percentages are of those energies' mean size. Its low work function can bring the program's warning of density in the vacuum, but 7.5 Å more vacuum moved the energies of NH₃, NH₂ and Br by under 0.001 eV (0.1% of their binding). Vibrations are taken on a rigid slab, so by the reduced mass the stretch of a bond to one of its N, other than H's, can be a quarter or more too low.", "method": "Plane-wave PAW DFT. rev-vdW-DF2 made the structures and vibrations, from starts that learned potentials proposed, and r²SCAN+rVV10, optB88-vdW and RPBE are single points on those structures. optB88-vdW is close kin to rev-vdW-DF2, so their agreement shows little, and RPBE has no dispersion, so it binds large fragments too weakly. A star marks what is adsorbed. Each fragment is alone in its cell on a clean face, where a film that grows is crowded and rough. Energies are electronic, with no zero-point energy unless they say so. The slab is Ti48N48, with its lowest 48 atoms held, in a cell of 1.07 nm² by 25 Å, with a dipole correction. Its k-mesh is 2×2 shifted for structures and 3×3 for energies, which are extrapolated from a Gaussian smearing of 0.2 eV. Each energy had a search for lower electronic states. rev-vdW-DF2's also tested for a magnet, and the other methods have spin only where it found one. Free molecules and solids were relaxed in rev-vdW-DF2 too, in cells and meshes of their own, and each method has one cutoff for them and the slab. Atoms count as bonded within 1.22 times the sum of their covalent radii plus 0.1 Å, and hollows of different stacking aren't told apart. Wavenumbers are with the slab held still, so by the reduced mass the stretch of a bond to one of its atoms is too low, by up to about half where that atom is much the lighter.", "search": "The learned potential PET-MAD relaxed 112 starts, which were made by docking it at random sites. It then tried 96 changes to the lowest. Another learned potential relaxed 144 more starts. DFT relaxed 4 of the proposed structures.", "known_errors": ["Against 9 binding energies of H, O and small molecules on Ru, Rh and Ir, derived from measurements, the mean absolute error was 0.33 eV (29% of the mean size) in rev-vdW-DF2, 0.49 (43%) in r²SCAN+rVV10, 0.33 (29%) in optB88-vdW and 0.29 (25%) in RPBE. In rev-vdW-DF2, all of them were too strong. RPBE's error is mostly that of NH₃ and two alkanes, which it binds too weakly or not at all. In rev-vdW-DF2, 7 differences between them of over 0.2 eV (0.61 on average) were 25% off, and 100% had the right sign. So rev-vdW-DF2 missed our pass mark (0.2 eV and 25%, with differences under 50% off and 85% right in sign). Trends between faces are barely tested. No measured case had a halogen, a precursor or a large ligand, or was on Mo or a compound.", "In all 26 whole reactions that were checked against tabulated enthalpies (of metal halides, carbonyls and RuO₄), all four methods put the way from the gaseous precursor to the film too far uphill, by a mean 1.6 to 1.9 eV a molecule (47% to 57% of the mean size). Their spread doesn't show this error, and how it's shared among the steps is unknown.", "A random 75 early fragments were searched again, about three times as hard and from another seed. In rev-vdW-DF2 that found a state over 0.1 eV lower (3% of a mean formation energy) in 6 of them, by at most 0.8 eV. The larger ones among them had had about 50 to 65 starts on PET-MAD, where later ones have 112."], "first_starts_that_became_something_else_on_PET-MAD": {"Ti(N(CH3)2)2(NH2)Cl* + H*": 63, "Ti(HN(CH3)2)(N(CH3)2)(NH2)Cl*": 15, "Ti(N(CH3)2)2(NH2)* + Cl* + H*": 9, "Ti(HN(CH3)2)(N(CH3)2)(NH2)* + Cl*": 4, "others": 11}, "formation_energy_eV": {"reaction": "Ti(solid) + 4 CH4(g) + 3 NH3(g) + HCl(g) → Ti(N(CH3)2)2(HCl)(NH2)* + 5.5 H2(g)", "rev-vdW-DF2": 0.07, "r²SCAN+rVV10": -0.04, "optB88-vdW": -0.4, "RPBE": 3.64, "range": "4.04 eV, 389% of their mean size (0.47 eV without RPBE)", "signs": "differ"}, "in_rev-vdW-DF2": {"bonded": "Ti to 1 N and 4 Ti; N to 1 Ti (×3)", "bonds_to_the_slab_Å": {"Ti1–N(s)": [1.95], "Ti1–Ti(s)": [2.9, 2.93, 2.97, 3.13], "N6–Ti(s)": [2.26], "N15–Ti(s)": [2.27], "N22–Ti(s)": [2.2]}, "own_bonds_Å": {"Ti1–N6": 2.13, "C2–N6": 1.47, "N6–C7": 1.47, "Ti1–N15": 2.17, "C11–N15": 1.47, "N15–C16": 1.45, "Ti1–Cl20": 2.77, "Cl20–H21": 1.31, "Ti1–N22": 2.03}, "bader_charge_e": -0.24, "bader_charges_e": {"Ti1": 1.67, "C2": 0.31, "N6": -1.16, "C7": 0.32, "C11": 0.31, "N15": -1.16, "C16": 0.33, "Cl20": -0.32, "N22": -1.24}, "work_function_eV": {"clean": 3.17, "with_it": 2.61}, "d_band_centre_of_the_bonded_atoms_when_clean_eV": 0.79, "moment_of_the_cell_μB": 0.82, "largest_move_of_a_slab_atom_Å": 0.16, "wavenumbers_cm-1": "27 68 89 90 104 122 136 157 167 182 200 211 224 231 248 253 262 300 315 318 332 338 356 398 408 428 480 491 497 504 548 577 904 913 1015 1019 1054 1061 1094 1095 1111 1111 1188 1194 1364 1368 1380 1388 1392 1404 1423 1425 1439 1445 1452 1461 1499 2572 2734 2786 2788 2829 2838 2862 2866 2874 2982 2989 2994 3003 3355 3429", "structure_Å": "Ti1 0.00 0.00 2.00; C2 -1.45 2.67 2.87; H3 -1.49 2.49 3.96; H4 -1.48 3.77 2.72; H5 -2.36 2.25 2.41; N6 -0.24 2.10 2.26; C7 0.90 2.82 2.83; H8 1.85 2.37 2.52; H9 0.90 3.89 2.51; H10 0.86 2.83 3.94; C11 -0.33 -3.05 2.86; H12 -0.44 -2.90 3.96; H13 -1.33 -3.00 2.40; H14 0.05 -4.09 2.72; N15 0.58 -2.08 2.27; C16 1.90 -2.34 2.82; H17 2.63 -1.58 2.51; H18 1.88 -2.38 3.95; H19 2.28 -3.35 2.53; Cl20 0.62 0.13 4.70; H21 1.20 -1.05 4.74; N22 -1.98 -0.43 2.18; H23 -2.30 -1.33 2.56; H24 -2.60 0.29 2.54; Ti(s) -2.03 -0.44 -0.02; Ti(s) 0.55 -2.13 0.00; Ti(s) -0.31 2.13 0.00; Ti(s) 2.27 0.43 -0.12; N(s) 0.11 0.00 0.05"}, "doubts": ["Some of these results are doubtful; see the notes after them."], "notes_on_the_results": {"doubts": ["In DFT 1 of its 4 starts didn't stay whole, and the lowest of those became Ti(N(CH3)2)2(NH2)* + HCl*, so this minimum may be a high and short-lived one, whose energy is no guide to how strongly the face binds it."]}, "run_times": ["a search for a fragment's poses with the learned potential PET-MAD (120 atoms): 1,304 s on 16 vCPUs (Intel Xeon).", "relaxations with a learned potential, and not DFT (120 atoms): 16 s on one shared H100.", "rev-vdW-DF2 relaxation of a slab, 5 runs (96 to 120 atoms): 72 to 548 s each on 16 vCPUs (AMD EPYC, Intel Xeon).", "rev-vdW-DF2 single point on a slab, with a search for lower electronic states, 2 runs (96 atoms): 53 to 339 s each on 16 vCPUs (AMD EPYC, Intel Xeon).", "r²SCAN+rVV10 single point on a slab, with a search for lower electronic states (96 atoms): 141 s on 16 vCPUs (AMD EPYC).", "optB88-vdW single point on a slab, with a search for lower electronic states (96 atoms): 53 s on 16 vCPUs (AMD EPYC).", "RPBE single point on a slab, with a search for lower electronic states (96 atoms): 125 s on 16 vCPUs (Intel Xeon).", "rev-vdW-DF2 single point on a slab, with a search for lower electronic states (120 atoms): 233 s on 32 vCPUs (AMD EPYC).", "rev-vdW-DF2 force constants of an adsorbate by finite differences in the DFT code, 4 runs (120 atoms): 1,764 to 2,357 s each on 16 vCPUs (Intel Xeon).", "r²SCAN+rVV10 single point on a slab, with a search for lower electronic states (120 atoms): 330 s on 32 vCPUs (AMD EPYC).", "optB88-vdW single point on a slab, with a search for lower electronic states (120 atoms): 183 s on 32 vCPUs (AMD EPYC).", "RPBE single point on a slab, with a search for lower electronic states (120 atoms): 260 s on 32 vCPUs (AMD EPYC)."]}